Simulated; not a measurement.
{"material": "P4₂/n Zr₃Ge(100) on P2₁3 PtAl(100)", "family": "joints between two conductors", "design": {"substrate": "PtAl", "film": "Zr3Ge", "fit": 1}, "method": "One abrupt interface between two stoichiometric slabs in vacuum, at 0 K, with the film strained to the substrate. Indices are on the axes of each space group's standard setting. Each crystal was relaxed beforehand in r²SCAN+rVV10 in VASP. The learned potential PET-MAD ranked its faces and endings, and with D3 chose the arrangement, and but for magnetic metals and some other magnets set the film's thinning and inner displacements and each slab's far face, which DFT holds as they are. r²SCAN+rVV10 in our DFT code (PAW, 480 eV, dipole correction) relaxed up to 6 Å on each side of the interface, and the same atoms of each slab alone, for up to three pairs of endings. The values are those of the pair with the highest work of separation less the cost of its two cuts, which is the potential's less what the bare slabs gain in DFT.", "check_against_measurements": {"summary": "The works were compared with published values for 30 pairs. The 6 pairs of solid elements, whose values rest on estimated surface energies, were 0.27 J/m² off (root mean square), but the 24 of a metal on a carbide, nitride or boride, mostly measured as liquid drops and then raised by 28% (the median by which the solid metals' calculated surface energies exceed their liquids' measured surface tensions), were 1.3 J/m² too high on average, and their differences hardly beat predicting none (1.15 against 1.26 J/m²). The work functions of 41 faces, nearly all of elements, were 0.31 eV off, and 0.11 eV too low on average. Works between other compounds, and the distance, are unchecked. About a fifth of the library was added after this comparison: most of its magnets, ordered alloys and semimetals, every crystal of over 24 atoms, and those with Pr, Nd or a noble gas.", "properties": {"work of separation": {"bar": "missed, with an error in a change of 1.18 J/m², against a bar of 0.45 and 1.44 for predicting no change", "least_change_taken_as_resolved": "1.45 J/m²"}, "contact potential": {"bar": "missed, with an error in a change of 0.41 eV, against a bar of 0.30 and 0.82 for predicting no change", "least_change_taken_as_resolved": "0.45 eV"}}}, "warnings": ["Only those faces of Zr₃Ge that have small cells were tried, so it may have one of lower energy.", "Nothing tests how far the two crystals would react in time, or whether this interface could be grown. Other faces, endings or oxygen contents can give very different values."], "substrate": {"formula": "PtAl", "space_group": "P2_13", "lattice_lengths_A": [4.869, 4.869, 4.869], "face": "(100)", "cells_in_the_ending": 1, "outer_planes_before_relaxing": "PtAl, PtAl at 0.9 Å, PtAl at 2.4 Å", "on_the_relaxed_bare_face": "each element's outermost atom lies at a depth of 0.0 Å for Al and 0.0 Å for Pt", "bare_work_function_eV": 4.56}, "film": {"formula": "Zr3Ge", "space_group": "P4_2/n", "lattice_lengths_A": [11.079, 11.079, 5.46], "face": "(100)", "cells_in_the_ending": 1, "outer_planes_before_relaxing": "ZrGe, Zr₂ at 0.7 Å, Zr at 1.3 Å, ZrGe at 1.8 Å", "on_the_relaxed_bare_face": "each element's outermost atom lies at a depth of 0.0 Å for Ge and 0.0 Å for Zr", "note": "The lattice lengths are the unstrained crystal's, and the bare levels the strained film's.", "bare_work_function_eV": 3.6}, "fit": "2 cells of Zr₃Ge(100) on 5 of PtAl(100), with [001] along [012], in 118.5 Å² and 196 atoms; the film is strained by −0.3% and −1.7% in the plane and +0.9% along its normal", "values": {"work_of_separation_J_per_m2": 3.1, "shortest_distance_across_A": 2.5, "contact_potential_eV": -0.96}, "standard_errors": {"work_of_separation_J_per_m2": 0.01, "contact_potential_eV": 0.08, "shortest_distance_across_A": 0.05}, "definitions": {"work_of_separation_J_per_m2": "The energy to part the interface into two relaxed slabs, with the film still strained.", "shortest_distance_across_A": "The shortest distance between an atom of the substrate and one of the film.", "contact_potential_eV": "The film's work function less the substrate's, on the bare faces that join.", "standard_errors": "Rough allowances for tied endings, a field in a slab, charge in r²SCAN's bands or a semimetal's gap on the k-mesh. They aren't statistical, and leave out the method's own error."}, "search": ["the learned potential PET-MAD, with D3's dispersion, relaxed 126 placings of 3 pairs of endings, and has a work of separation of 3.34 J/m² for this one", "PtAl ends, before relaxing and in one cell of its face, in PtAl, PtAl at 0.9 Å, PtAl at 2.4 Å", "Zr₃Ge ends, before relaxing and in one cell of its face, in ZrGe, Zr₂ at 0.7 Å, Zr at 1.3 Å, ZrGe at 1.8 Å"], "other_endings": ["in the same DFT with Zr₃Ge ending in Zr₂, Zr at 0.6 Å, ZrGe at 1.2 Å, Zr at 1.5 Å, which ranks 0.03 J/m² behind: contact potential −1.12 eV and work of separation 3.09 J/m², with a bare work function of 3.43 eV for Zr₃Ge and Zr–Pt nearest across (its joined cell's furthest atom, of Pt, moved 0.68 Å)", "in the same DFT with Zr₃Ge ending in ZrGe, ZrGe at 0.8 Å, Zr₂ at 1.5 Å, Zr at 2.0 Å, which ranks 0.40 J/m² behind: contact potential −0.69 eV and work of separation 2.73 J/m², with a bare work function of 3.87 eV for Zr₃Ge and Ge–Pt nearest across (its joined cell's furthest atom, of Ge, moved 1.00 Å)", "another pair of endings ties with the first, in this ranking or in the potential's alone, so its values could have come first"], "bonding": "shortest distance across 2.50 Å (Ge–Pt, the film's atom first); contacts within 1.17 times their covalent radii and 0.7 Å of both atoms' shortest: Ge–Pt 1.7 per nm² at 2.50–2.61 Å, Ge–Al 1.7 per nm² at 2.51–2.56 Å, Zr–Pt 16.0 per nm² at 2.68–3.51 Å, Zr–Al 12.7 per nm² at 2.81–3.33 Å", "structure": {"cell_A": [[4.869, 9.738, 0.0], [-9.738, 4.869, 0.0], [0.0, 0.0, 40.96]], "symbols": "Pt Al Al Pt Pt Al Al Pt Pt Al Al Pt Pt Al Al Pt Pt Al Al Pt Pt Al Al Pt Pt Al Al Pt Pt Al Al Pt Pt Al Al Pt Pt Al Al Pt Pt Al Al Pt Pt Al Al Pt Pt Al Al Pt Pt Al Al Pt Pt Al Al Pt Pt Al Al Pt Pt Al Al Pt Pt Al Al Pt Pt Al Al Pt Pt Al Al Pt Pt Al Al Pt Pt Al Al Pt Pt Al Al Pt Pt Al Al Pt Pt Al Al Pt Zr Ge Zr Zr Zr Zr Ge Zr Zr Ge Zr Zr Zr Zr Ge Zr Zr Ge Zr Zr Zr Zr Ge Zr Zr Ge Zr Zr Zr Zr Ge Zr Zr Ge Zr Zr Zr Zr Ge Zr Zr Ge Zr Zr Zr Zr Ge Zr Zr Ge Zr Zr Zr Zr Ge Zr Zr Ge Zr Zr Zr Zr Ge Zr Zr Ge Zr Zr Zr Zr Ge Zr Zr Ge Zr Zr Zr Zr Ge Zr Zr Ge Zr Zr Zr Zr Ge Zr Zr Ge Zr Zr Zr Zr Ge Zr", "substrate_atoms": 100, "positions_from_the_learned_potential_A": [[-2.89, 7.72, 6.57], [-0.49, 6.84, 6.53], [-2.85, 5.32, 7.26], [-0.42, 9.28, 7.35], [-4.4, 6.82, 8.95], [-1.95, 7.77, 8.89], [-4.41, 9.26, 9.78], [-1.98, 5.33, 9.8], [-2.9, 7.77, 11.31], [-0.46, 6.85, 11.31], [-2.92, 5.35, 12.23], [-0.5, 9.28, 12.21], [-4.41, 6.84, 13.79], [-2.0, 7.78, 13.77], [-4.39, 9.23, 14.73], [-2.01, 5.39, 14.66], [-2.91, 7.73, 16.39], [-0.45, 6.93, 16.21], [-2.84, 5.32, 17.25], [-0.41, 9.38, 17.15], [-2.89, 12.59, 6.57], [-0.49, 11.71, 6.53], [-2.85, 10.19, 7.26], [-5.28, 4.41, 7.35], [-4.4, 11.69, 8.95], [-1.95, 12.64, 8.89], [-4.41, 14.13, 9.78], [-1.98, 10.2, 9.8], [-2.9, 12.64, 11.31], [-0.46, 11.71, 11.31], [-2.9, 10.21, 12.25], [-5.34, 4.4, 12.25], [-4.38, 11.69, 13.79], [-1.99, 12.64, 13.81], [-4.38, 14.1, 14.69], [-1.99, 10.2, 14.75], [-2.95, 12.65, 16.5], [-0.5, 11.8, 16.27], [-3.02, 10.13, 17.12], [-5.37, 4.43, 17.37], [-7.76, 7.72, 6.57], [-5.36, 6.84, 6.53], [-7.72, 5.32, 7.26], [-5.28, 9.28, 7.35], [0.47, 1.95, 8.95], [-6.82, 7.77, 8.89], [0.46, 4.39, 9.78], [-6.85, 5.33, 9.8], [-7.77, 7.77, 11.31], [-5.33, 6.85, 11.31], [-7.74, 5.31, 12.23], [-5.31, 9.26, 12.24], [0.51, 1.96, 13.66], [-6.82, 7.74, 13.77], [0.51, 4.39, 14.57], [-6.86, 5.31, 14.75], [-7.82, 7.77, 16.28], [-5.37, 6.81, 16.27], [-7.82, 5.4, 17.22], [-5.41, 9.19, 17.28], [1.98, 7.72, 6.57], [-5.36, 11.71, 6.53], [2.02, 5.32, 7.26], [4.45, 9.28, 7.35], [0.47, 6.82, 8.95], [2.92, 7.77, 8.89], [0.46, 9.26, 9.78], [-6.85, 10.2, 9.8], [1.97, 7.77, 11.31], [-5.33, 11.71, 11.31], [1.98, 5.32, 12.2], [4.44, 9.27, 12.22], [0.44, 6.82, 13.7], [2.94, 7.74, 13.65], [0.41, 9.29, 14.59], [-6.77, 10.18, 14.6], [1.95, 7.81, 15.96], [-5.33, 11.7, 16.35], [1.97, 5.35, 16.86], [4.25, 9.38, 17.0], [-2.89, 2.85, 6.57], [-0.49, 1.97, 6.53], [2.02, 10.19, 7.26], [-0.42, 4.41, 7.35], [0.47, 11.69, 8.95], [-1.95, 2.9, 8.89], [-4.41, 4.39, 9.78], [2.89, 10.2, 9.8], [-2.9, 2.9, 11.31], [-0.46, 1.98, 11.31], [1.94, 10.21, 12.18], [-0.47, 4.41, 12.21], [0.43, 11.73, 13.76], [-2.01, 2.94, 13.7], [-4.43, 4.43, 14.71], [2.87, 10.21, 14.54], [-2.94, 2.99, 16.19], [-0.5, 1.97, 15.91], [1.84, 10.33, 16.89], [-0.56, 4.42, 16.85], [-2.37, 3.81, 34.43], [1.76, 10.79, 34.43], [-8.45, 5.03, 33.7], [0.84, 3.7, 33.54], [-0.37, 12.12, 33.25], [-5.99, 7.04, 32.85], [-4.16, 4.91, 32.7], [-1.32, 1.77, 32.44], [1.02, 9.79, 31.68], [-8.38, 6.63, 31.53], [-6.56, 4.37, 31.33], [-4.85, 14.04, 30.84], [-3.59, 3.08, 30.5], [-1.72, 11.29, 30.28], [2.78, 10.61, 29.71], [-0.24, 2.93, 29.56], [-7.27, 6.43, 28.98], [-2.96, 13.46, 28.81], [0.33, 10.27, 28.35], [-5.15, 3.89, 28.08], [4.36, 9.4, 27.71], [-2.32, 2.31, 27.27], [0.55, 2.12, 26.99], [-2.53, 11.55, 26.86], [-7.55, 4.83, 26.1], [-3.33, 4.53, 25.97], [-0.46, 4.34, 25.69], [0.16, 11.86, 25.25], [-7.38, 7.63, 24.88], [-0.68, 1.25, 24.6], [-2.25, 12.67, 24.15], [-5.25, 5.08, 23.97], [-2.58, 3.73, 23.38], [1.68, 10.65, 23.22], [-8.32, 5.09, 22.86], [0.77, 3.55, 22.51], [-0.34, 12.15, 22.03], [-5.97, 7.18, 21.74], [-4.15, 4.95, 21.33], [-1.31, 1.69, 21.4], [0.82, 9.72, 20.49], [-8.32, 6.5, 20.59], [-6.48, 4.6, 19.93], [-4.47, 13.55, 19.41], [-3.59, 2.97, 19.11], [-1.62, 11.5, 19.12], [3.01, 10.28, 19.11], [-0.02, 2.47, 18.62], [0.06, 8.68, 34.43], [-0.67, 5.92, 34.43], [-6.02, 9.9, 33.7], [3.27, 8.56, 33.54], [-2.8, 7.25, 33.25], [-3.56, 11.91, 32.85], [-1.72, 9.78, 32.7], [1.12, 6.64, 32.44], [-1.42, 4.92, 31.68], [-5.94, 11.5, 31.53], [-4.12, 9.23, 31.33], [-7.29, 9.17, 30.84], [-1.16, 7.95, 30.5], [-4.16, 6.42, 30.28], [0.35, 5.74, 29.71], [2.19, 7.8, 29.56], [-4.84, 11.3, 28.98], [-5.4, 8.59, 28.81], [-2.11, 5.41, 28.35], [-2.71, 8.76, 28.08], [1.92, 4.53, 27.71], [0.11, 7.18, 27.27], [2.98, 6.99, 26.99], [-4.97, 6.68, 26.86], [-5.12, 9.7, 26.1], [-0.9, 9.4, 25.97], [1.97, 9.21, 25.69], [-2.27, 6.99, 25.25], [-4.94, 12.49, 24.88], [1.76, 6.11, 24.6], [-4.69, 7.8, 24.15], [-2.82, 9.95, 23.97], [-0.17, 8.6, 23.38], [-0.76, 5.79, 23.2], [-5.92, 9.99, 22.81], [3.15, 8.42, 22.5], [-2.82, 7.29, 22.02], [-3.57, 12.02, 21.75], [-1.79, 9.82, 21.32], [1.02, 6.57, 21.31], [-1.52, 4.79, 20.46], [-6.0, 11.46, 20.52], [-4.14, 9.57, 19.83], [-7.16, 8.94, 19.52], [-1.4, 7.85, 19.17], [-4.36, 6.71, 19.13], [0.36, 5.63, 18.82], [2.18, 7.68, 18.62]], "relaxed_positions_A": [[-2.89, 7.72, 6.57], [-0.49, 6.84, 6.53], [-2.85, 5.32, 7.26], [-0.42, 9.28, 7.35], [-4.4, 6.82, 8.95], [-1.95, 7.77, 8.89], [-4.41, 9.26, 9.78], [-1.98, 5.33, 9.8], [-2.9, 7.77, 11.31], [-0.46, 6.85, 11.31], [-2.92, 5.34, 12.21], [-0.5, 9.28, 12.2], [-4.42, 6.84, 13.79], [-2.02, 7.79, 13.79], [-4.39, 9.23, 14.72], [-2.02, 5.37, 14.63], [-2.88, 7.73, 16.39], [-0.43, 6.93, 16.21], [-2.84, 5.33, 17.2], [-0.42, 9.39, 17.17], [-2.89, 12.59, 6.57], [-0.49, 11.71, 6.53], [-2.85, 10.19, 7.26], [-5.28, 4.41, 7.35], [-4.4, 11.69, 8.95], [-1.95, 12.64, 8.89], [-4.41, 14.13, 9.78], [-1.98, 10.2, 9.8], [-2.9, 12.64, 11.31], [-0.46, 11.71, 11.31], [-2.9, 10.2, 12.25], [-5.35, 4.4, 12.24], [-4.39, 11.69, 13.78], [-2.01, 12.64, 13.84], [-4.38, 14.11, 14.68], [-2.0, 10.2, 14.75], [-2.93, 12.64, 16.49], [-0.49, 11.81, 16.29], [-3.0, 10.14, 17.13], [-5.35, 4.46, 17.41], [-7.76, 7.72, 6.57], [-5.36, 6.84, 6.53], [-7.72, 5.32, 7.26], [-5.28, 9.28, 7.35], [0.47, 1.95, 8.95], [-6.82, 7.77, 8.89], [0.46, 4.39, 9.78], [-6.85, 5.33, 9.8], [-7.77, 7.77, 11.31], [-5.33, 6.85, 11.31], [-7.74, 5.31, 12.23], [-5.31, 9.26, 12.22], [0.5, 1.97, 13.66], [-6.83, 7.75, 13.78], [0.51, 4.42, 14.56], [-6.84, 5.32, 14.74], [-7.81, 7.76, 16.27], [-5.35, 6.84, 16.28], [-7.8, 5.39, 17.19], [-5.38, 9.2, 17.28], [1.98, 7.72, 6.57], [-5.36, 11.71, 6.53], [2.02, 5.32, 7.26], [4.45, 9.28, 7.35], [0.47, 6.82, 8.95], [2.92, 7.77, 8.89], [0.46, 9.26, 9.78], [-6.85, 10.2, 9.8], [1.97, 7.77, 11.31], [-5.33, 11.71, 11.31], [1.98, 5.32, 12.21], [4.43, 9.27, 12.22], [0.42, 6.85, 13.7], [2.94, 7.74, 13.67], [0.4, 9.3, 14.6], [-6.75, 10.18, 14.61], [1.95, 7.82, 15.98], [-5.31, 11.7, 16.34], [1.98, 5.33, 16.86], [4.27, 9.37, 17.0], [-2.89, 2.85, 6.57], [-0.49, 1.97, 6.53], [2.02, 10.19, 7.26], [-0.42, 4.41, 7.35], [0.47, 11.69, 8.95], [-1.95, 2.9, 8.89], [-4.41, 4.39, 9.78], [2.89, 10.2, 9.8], [-2.9, 2.9, 11.31], [-0.46, 1.98, 11.31], [1.94, 10.2, 12.18], [-0.47, 4.41, 12.2], [0.42, 11.73, 13.75], [-2.02, 2.94, 13.71], [-4.44, 4.42, 14.7], [2.86, 10.21, 14.55], [-2.96, 2.97, 16.19], [-0.5, 1.98, 15.92], [1.83, 10.32, 16.91], [-0.57, 4.41, 16.84], [-2.38, 3.81, 34.46], [1.75, 10.79, 34.47], [-8.46, 5.03, 33.73], [0.83, 3.69, 33.58], [-0.38, 12.12, 33.29], [-6.0, 7.04, 32.89], [-4.17, 4.91, 32.73], [-1.32, 1.77, 32.48], [1.01, 9.79, 31.72], [-8.39, 6.63, 31.56], [-6.57, 4.37, 31.36], [-4.86, 14.04, 30.87], [-3.6, 3.08, 30.54], [-1.73, 11.29, 30.31], [2.77, 10.61, 29.75], [-0.25, 2.93, 29.6], [-7.28, 6.43, 29.02], [-2.97, 13.46, 28.85], [0.32, 10.27, 28.39], [-5.16, 3.89, 28.11], [4.35, 9.4, 27.75], [-2.33, 2.31, 27.31], [0.54, 2.12, 27.02], [-2.54, 11.55, 26.89], [-7.56, 4.83, 26.13], [-3.34, 4.53, 26.01], [-0.47, 4.34, 25.72], [0.15, 11.86, 25.28], [-7.39, 7.63, 24.91], [-0.69, 1.25, 24.64], [-2.26, 12.67, 24.18], [-5.26, 5.08, 24.01], [-2.57, 3.73, 23.42], [1.67, 10.67, 23.24], [-8.3, 5.1, 22.89], [0.74, 3.54, 22.55], [-0.39, 12.15, 22.06], [-6.0, 7.18, 21.79], [-4.16, 4.96, 21.4], [-1.32, 1.69, 21.41], [0.83, 9.73, 20.48], [-8.32, 6.49, 20.61], [-6.46, 4.61, 19.96], [-4.47, 13.52, 19.39], [-3.58, 3.02, 19.15], [-1.63, 11.58, 19.14], [3.04, 10.27, 19.12], [0.01, 2.49, 18.64], [0.05, 8.68, 34.46], [-0.68, 5.92, 34.47], [-6.03, 9.9, 33.73], [3.26, 8.56, 33.58], [-2.81, 7.25, 33.29], [-3.57, 11.91, 32.89], [-1.73, 9.78, 32.73], [1.11, 6.64, 32.48], [-1.43, 4.92, 31.72], [-5.95, 11.5, 31.56], [-4.13, 9.23, 31.36], [-7.3, 9.17, 30.87], [-1.17, 7.95, 30.54], [-4.17, 6.42, 30.31], [0.34, 5.74, 29.75], [2.18, 7.8, 29.6], [-4.85, 11.3, 29.02], [-5.41, 8.59, 28.85], [-2.12, 5.41, 28.39], [-2.72, 8.76, 28.11], [1.91, 4.53, 27.75], [0.1, 7.18, 27.31], [2.97, 6.99, 27.02], [-4.98, 6.68, 26.89], [-5.13, 9.7, 26.13], [-0.91, 9.4, 26.01], [1.96, 9.21, 25.72], [-2.28, 6.99, 25.28], [-4.95, 12.49, 24.91], [1.75, 6.11, 24.64], [-4.7, 7.8, 24.18], [-2.83, 9.95, 24.01], [-0.16, 8.61, 23.4], [-0.78, 5.8, 23.24], [-5.9, 10.01, 22.88], [3.12, 8.4, 22.52], [-2.85, 7.3, 22.04], [-3.61, 12.01, 21.77], [-1.8, 9.84, 21.34], [1.01, 6.56, 21.34], [-1.52, 4.8, 20.53], [-6.01, 11.41, 20.54], [-4.13, 9.59, 19.82], [-7.12, 8.93, 19.5], [-1.39, 7.8, 19.15], [-4.32, 6.68, 19.18], [0.38, 5.56, 18.84], [2.18, 7.67, 18.65]], "largest_force_eV_per_A": 0.019}, "run_times": ["structure search with the learned potential PET-MAD and D3 (196 atoms): 682 s on 16 vCPUs (AMD EPYC).", "r²SCAN+rVV10 relaxation of a slab in our DFT code, 7 runs (96 to 196 atoms): 84 to 606 s each on 16 vCPUs (AMD EPYC, Intel Xeon).", "r²SCAN+rVV10 single point of a slab in our DFT code, 3 runs (196 atoms): 274 to 795 s each on 60 vCPUs (AMD EPYC, Intel Xeon).", "r²SCAN+rVV10 single point of a slab in our DFT code, 4 runs (96 to 100 atoms): 120 to 307 s each on 16 vCPUs (AMD EPYC)."]}